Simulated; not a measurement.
{"formula": "Tl4As2O7", "space_group": "P-3m1", "property": "relaxed structure and formation energy", "method": {"name": "r²SCAN", "program": "our DFT code", "known_error": "On oxides and halides in our tests, it missed measured formation enthalpies by 0.07 eV per atom and volumes by 1% on average. Its competing phases and elements may have used any of our builds. Put on one zero, their energies agreed within 0.13 meV per atom in nine of ten, but about one magnetic run in fifty ended in another state."}, "notes": ["A learned potential took the relaxation's first steps, and DFT finished it. No distortion of lower symmetry was looked for, except any that an order of spins or orbitals brings, so the crystal may be unstable against one.", "The values with spin–orbit coupling rest on a further run, with no atom moved. All the others leave it out. In our tests on six compounds, our DFT code and VASP differed by 0.01 eV per atom on average in the coupling's effect on the formation energy.", "The hull is built from a list of measured and predicted phases of these elements, in the same method. Most of those were relaxed by a learned potential and then loosely by DFT, which in a few left the potential's cell as it was.", "Without spin–orbit coupling, which lowers free atoms of Tl, Pb, Bi and Po, the cohesive energy is too high.", "A label such as Tl1 counts that element's sites, in the structure's order.", "The formation energy is relative to hcp Tl, black As (not its usual form) and O₂ molecules.", "Our list of phases has no other structure of this formula, so none was compared.", "The gap in r²SCAN is typically 20 to 30% too narrow, by our tests.", "With spin–orbit coupling a gap in r²SCAN is usually too narrow, so it needn't be nearer the real one than the gap without."], "structure": {"cell": {"a": 5.958, "c": 7.637}, "sites": [["Tl", "2d", "1/3", "2/3", 0.0697], ["Tl", "2d", "1/3", "2/3", 0.5799], ["As", "2c", 0, 0, 0.2319], ["O", "1a", 0, 0, 0], ["O", "6i", 0.1564, 0.8436, 0.29]], "relaxed_in": "r²SCAN", "before_relaxation": {"source": "a calculated one, made by putting other elements into a structure from the Materials Project or the Crystallography Open Database and relaxing it with the learned potential PET-OMat", "space_group": "P-3m1", "cell": {"a": 6.087, "c": 7.838}, "sites": [["Tl", "2d", "1/3", "2/3", 0.0733], ["Tl", "2d", "1/3", "2/3", 0.5779], ["As", "2c", 0, 0, 0.2306], ["O", "1a", 0, 0, 0], ["O", "6i", 0.156, 0.844, 0.2891]]}}, "values": {"formation_energy_eV_per_atom": -1.196, "energy_above_hull_meV_per_atom": 16, "cohesive_energy_eV_per_atom": 3.81, "band_gap_eV": 2.9, "gap_is_direct": false, "least_direct_gap_eV": 3.07, "density_g_per_cm3": 7.63, "volume_Å3_per_atom": 18.06, "magnetic_order": "none", "formation_energy_with_spin_orbit_eV_per_atom": -1.144, "band_gap_with_spin_orbit_eV": 2.78, "least_direct_gap_with_spin_orbit_eV": 2.96, "dimensions_of_bonding": 3, "is_polar": false, "nearest_neighbours_Å": {"As–O": 1.67, "Tl–O": 2.48}, "neighbours": {"Tl1": "3 O at 2.48 Å [TlO₃ trigonal pyramid]", "Tl2": "9 O (3 at 2.87 and 6 at 3.14 Å)", "As": "4 O (3 at 1.67 and 1 at 1.77 Å) [AsO₄ tetrahedron, angles 105 to 113°]", "O1": "2 As at 1.77 Å (180° apart)", "O2": "1 As at 1.67 Å and 4 Tl (1 at 2.48, 1 at 2.87 and 2 at 3.14 Å)"}, "shortest_distances_of_other_pairs_Å": {"Tl–Tl": 3.6}, "lowest_mixture_of_other_formulas": [{"formula": "Tl3AsO4", "space_group": "P6_3", "share_of_atoms": 0.615, "formation_energy_eV_per_atom": -1.187, "structure_is_from": "the Materials Project"}, {"formula": "TlAsO3", "space_group": "R-3", "share_of_atoms": 0.385, "formation_energy_eV_per_atom": -1.251, "structure_is_by_analogy": true}], "energy_above_that_mixture_meV_per_atom": 16}, "notes_on_the_results": {"notes": ["Through its 3 O, Tl1 shares a face with 1 Tl, edges with 3 Tl, and corners with 3 As. Through its 9 O, Tl2 shares faces with 4 Tl, edges with 3 Tl and 3 As, and corners with 6 Tl and 3 As. Through its 4 O, As shares edges with 3 Tl, and corners with 6 Tl and 1 As (As–O–As 180°).", "The relaxed crystal is itself among the listed phases, one from OQMD.", "No moments survive from a start with parallel spins.", "The band gap is indirect, from a point near k = (0.07, 0.19, 0.02) to K. The least direct gap lies at K. Here k is in the reciprocal axes of the conventional cell."]}, "run_times": {"relaxation_and_ground_state": ["The learned potential PET-MAD, first guess at the structure, which DFT may not use (13 atoms): 15 s on 4 vCPUs (AMD EPYC).", "Our DFT code, r²SCAN single point, 2 runs (13 atoms): 6 s (36 k-points) and 8 s (48 k-points, spin-polarised) on 4 vCPUs (Intel Xeon).", "Our DFT code, r²SCAN relaxation (13 atoms, 48 k-points, 7 steps): 13 s on 4 vCPUs (Intel Xeon).", "Our DFT code, r²SCAN relaxation (13 atoms, 240 k-points, 2 steps): 6 s on 16 vCPUs (Intel Xeon).", "Our DFT code, r²SCAN single point with band energies, 3 runs (13 atoms, 36 k-points): from 7 s (bands at 19 k-points) to 12 s (bands at 39 k-points) on 4 vCPUs, summing to 27 s.", "Our DFT code, r²SCAN+SOC single point with band energies, 2 runs (13 atoms, 36 k-points): 8 s (with a search for the band edges over many further k-points) and 9 s (bands at 10 k-points) on 16 vCPUs (Intel Xeon).", "Together these used 11 vCPU-minutes."]}}